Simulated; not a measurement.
{"formula": "Sc3Zr2Ag", "space_group": "P4/mmm", "property": "optical response and colour of a metal", "method": {"name": "r²SCAN", "program": "dft", "known_error": "In our tests on 21 metals, its reflectance near 633 nm missed the measured one by 4 percentage points in the median, but by 19 to 28 in copper, TiN and AuAl₂, and in an earlier test by 38 in VN."}, "notes": ["The spectrum is that of independent particles, without local fields or spin–orbit coupling. The free electrons' damping isn't calculated, but taken as 0.1 eV. The transitions between bands are smeared by 0.1 eV, and their lifetimes, which would smooth peaks and dips, are left out.", "A reflectance is a flat surface's at normal incidence, and the colour is that of its mirror reflection in daylight. They and ε are means over polarisations. The film is free-standing and has that mean ε, and the sunlight is AM1.5G. The sphere is far smaller than the wavelength, and a value for a range is a mean over photon energy.", "The lowest plasmon is taken as the first energy at which ε₁ rises through zero with an ε₂ under 2, or under 5 if that zero is sharp. The strongest peak of energy loss can lie far higher. Over 8 eV ε₁ often grazes zero, so the plasmon can be many eV wide, and another zero could have counted. Its energy hasn't been tested against measurement."], "structure": {"cell": {"a": 3.238, "c": 12.881}, "sites": [["Sc", "1a", 0, 0, 0], ["Sc", "2g", 0, 0, 0.3512], ["Zr", "2h", 0.5, 0.5, 0.179], ["Ag", "1d", 0.5, 0.5, 0.5]], "relaxed_in": "r²SCAN", "starting_structure": "a calculated one from the Alexandria database"}, "values": {"unscreened_plasma_energy_of_free_electrons_eV": 3.36, "least_unscreened_plasma_energy_over_polarisations_eV": 2.75, "polarisation_of_plasmon_and_onset": "across c", "lowest_plasmon_eV": 13.75, "interband_onset_eV": null, "reflectance_percent": {"450 nm": 53, "550 nm": 55, "633 nm": 56, "650 nm": 56}, "permittivity_at_633_nm": {"ε1": -3.9, "ε2": 17}, "interband_ε2": {"0.5 eV": 70, "0.75 eV": 59, "1 eV": 37, "1.25 eV": 31, "1.5 eV": 20, "2 eV": 16, "3 eV": 11, "5 eV": 4.9}, "plasmonic_quality_−ε1/ε2_at_633_nm": 0.23, "colour_CIELAB": {"L*": 79, "a*": -1, "b*": 1, "C*": 1}, "sunlight_absorbed_by_an_opaque_piece_percent": 39, "daylight_through_a_10_nm_film_percent": 27, "width_of_hyperbolic_range_eV": 0.0, "absorption_of_a_small_sphere_in_water_um2_per_um3": {"400 to 700 nm": 19, "700 to 1350 nm": 5.6}, "mean_interband_ε2_from_800_to_2500_nm": 42}, "ground_state": {"method": "r²SCAN", "program": "dft", "energy_above_hull_meV_per_atom": 44, "magnetic_order": "none"}, "notes_on_the_results": {"notes": ["The free electrons' plasma energy is 3.36 eV (3.6 across c and 2.7 along c). The plasmon is given for light polarised across c, where the crystal conducts best. That polarisation's ε₁ first rises through zero at 6.55 eV, but with an ε₂ of 3.7 that is too damped to count as a plasmon. With such a loss a zero counts only if its width is under a fifth of its energy, and this one's width is 3.26 eV. The lowest zero that is sharp, or has little loss, is the plasmon at 13.75 eV.", "Up to 8 eV, the mean ε₂ of the transitions between bands has a local peak of 5.6 at 7.1 eV. For light polarised across c, the ε₂ of the transitions between bands is already over 1 at 0.3 eV, the lowest energy that is looked at, so no onset is given. A clear window, in which it stays under 1 just above the plasmon, is looked for only where the plasmon lies under 5 eV.", "At 633 nm, depending on the polarisation, it reflects 55% across c and 58% along c, a contrast of 3 points.", "The absorption of a small sphere of it in water has no strong, clear peak between 0.5 and 5 eV, but rises to 106 μm² per μm³ by 5 eV. The sphere's plasmon needs ε₁ near −3.5 and a small ε₂.", "From 6.77 eV to 6.98 eV, ε₁ is negative for one polarisation and positive for another, and that is the widest of several such stretches. But to count as hyperbolic it has to be larger in size than ε₂ in both, and no such range is 0.05 eV wide. Within that stretch it comes nearest at 6.90 eV, where ε is −0.31 + 4.9i across c and 0.31 + 4.8i along c."]}, "run_times": {"this_property": ["r²SCAN single point with independent-particle optics (6 atoms, 484 k-points, 242-point k-mesh for the optics, 104 bands, k·p interpolation between the k-points): 58 s on 4 vCPUs (AMD EPYC)."]}}